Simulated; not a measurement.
{"property": "migration barrier of a dopant or an impurity", "host": "HfO2", "host_structure": "polar orthorhombic", "guest": "Cu", "defect": "interstitial Cu", "charge": 2, "unpaired_electrons": 1, "choice_of_charge": "A rough first look in r²SCAN tried the charges +2, +1 and 0. This one was taken as the lowest of those over part of the gap. It needn't be the stable one at a given Fermi level.", "definition": "The highest point of the lowest path that was found on which the guest can travel without end in at least one direction, counted from the defect's lowest form (a form is a relaxed local minimum), at a fixed charge and spin. As for diffusion in equilibrium, the path needn't pass through that form, though a guest that starts there has to get out of it first. The guest may take a host atom's site while that atom stays beside it (within 3.3 Å for the lowest form, unless the path has a lower one, and about 4.7 Å on the way, or 0.3 Å more in the larger cell). It leaves out the energy to form the defect, and any trapping at others.", "method": "Plane-wave PAW DFT in our DFT code, on the host's r²SCAN lattice, with the supercell fixed and all atoms free. Forms were relaxed from many starts and joined by climbing-image elastic bands, in r²SCAN at 420 eV, in 96 sites with one mean-value k-point. The search then went on from its low forms and hops in 288 sites with the Γ point. In all it took 95 relaxations and 55 bands in r²SCAN. r²SCAN's barrier is from single points on the deciding structures, at 520 eV with one mean-value k-point. HSE06's adds to each of those the change from r²SCAN to HSE06 in the 96-site cell, where both relaxed the forms and the bands. HSE06 had no search of its own. The number of unpaired electrons was held, and a path on which it changes could be lower. A charged cell has a uniform background, and no correction, which would nearly cancel in a barrier. There is no zero-point, thermal, spin–orbit or added dispersion term.", "known_errors": "Against measured barriers of interstitials, r²SCAN missed 13 in covalent semiconductors, mostly silicon, by 0.11 eV on average (at worst 0.75 too low); 5 of H, Li and He in TiO₂, SnO₂ and In₂O₃ by 0.42 eV on average (at worst 1.15 too low); and 10 loosely measured ones, most in nitrides, by 0.43 eV on average (at worst 1.15 too low). HSE06 did about as well. None was of a halogen or in HfO₂, ZrO₂ or Al₂O₃, and a measured barrier can include trapping or be along a harder direction. The search can miss a lower form or path. A second one, with other random starts and twice the effort, moved 3 of 97 barriers by over 0.1 eV. VASP, on the same structures, came within 0.02 eV of 18 r²SCAN barriers of closed-shell defects in hosts with a gap, on average, and 0.11 at worst.", "migration_barrier_eV": {"r2SCAN": 1.83, "HSE06": 2.0}, "r2SCAN_barrier_is_for_travel": "along [0 0 1]", "directions": {"about": "These are r²SCAN's as relaxed, and those by extent count from form A. Directions and planes are in the conventional cell, and stand for their equivalents, which together may span more dimensions than one path does. All but the lowest had a lighter search, and so are upper bounds.", "r2SCAN_barriers_by_extent_of_travel_eV": {"along [0 0 1]": 1.84, "within the (0 1 0) plane": 2.21, "in all three dimensions": 3.47}}, "path": {"about": "Structures and energies here are r²SCAN's as relaxed, before the final single points, and energies count from form A. A letter stands for all of a form's copies by symmetry, and a hop may be taken either way. Up to five of the lowest forms are listed, with those on the path. Other atoms than those named may lie well off their sites.", "forms": {"A": {"r2SCAN_energy_eV": 0.0, "is": "Cu between the sites. Nearest to the guest are 4 O at 1.84 to 1.98 Å and 1 O at 2.18 Å."}, "B": {"r2SCAN_energy_eV": 1.69, "is": "Cu between the sites, with a displaced Hf atom 2.5 Å from it. Nearest to the guest are 4 O at 1.80 to 1.98 Å."}, "C": {"r2SCAN_energy_eV": 2.17, "is": "Cu between the sites, with a displaced Hf atom 2.6 Å from it. Nearest to the guest are 4 O at 1.86 to 1.95 Å."}}, "hops": [{"hop": 1, "between": ["A", "A"], "largest_moves": "Cu by 2.9 Å", "r2SCAN_energies_along_it_eV": [0.0, 0.42, 1.56, 1.84, 1.72, 1.18, 0.25, 0.0], "is_the_highest": true, "its_moments_or_occupations_change_on_the_way": true}], "a_sequence_of_hops_that_repeats": [1], "at_the_highest_saddle": "Nearest to the guest are 3 O at 1.77 to 1.92 Å."}, "r2SCAN_as_relaxed_by_sites_in_the_supercell_eV": {"96": 1.77, "288": 1.84, "96, for the larger cell's form and saddle": 1.77}, "structures": {"about": "The cells are the host's r²SCAN ones. The atoms are those within 4.5 Å of the guest, in Å from it, as r²SCAN relaxed them. The saddle needn't lie beside the lowest form.", "space_group": "Pca2_1 (29)", "conventional_cell_ang": [[5.246, 0.0, 0.0], [0.0, 5.03, 0.0], [0.0, 0.0, 5.059]], "supercell_ang": [[10.493, 0.0, 10.118], [10.493, 0.0, -10.118], [0.0, 15.091, -10.118]], "lowest_form": ["Cu 0.00 0.00 0.00", "O 1.30 0.84 -1.00", "O -0.93 -1.26 1.03", "O -0.58 -1.20 -1.43", "O -0.08 1.31 1.47", "O -1.39 1.42 -0.90", "Hf -2.50 -0.26 -0.23", "O 1.75 -1.64 1.07", "Hf 0.82 -0.30 2.49", "Hf 0.41 2.62 -0.27", "Hf 0.42 -2.74 -0.19", "O 1.98 -1.60 -1.48", "Hf 0.77 -0.30 -2.85", "O 2.51 0.70 1.62", "Hf 3.08 -0.29 -0.20", "O -2.82 0.73 1.58", "O -0.15 1.40 -3.46", "Hf -1.92 2.40 2.29", "O -0.63 -1.30 3.59", "O -1.36 -3.60 -0.93", "O -0.15 -3.63 1.60", "O 1.78 3.40 1.04", "O -0.84 3.75 1.03", "O -3.32 -1.67 -1.51", "Hf -1.92 -2.65 2.33", "O -3.55 -1.63 1.05", "Hf -1.91 2.39 -2.77", "O -0.69 3.82 -1.52", "O 1.97 3.41 -1.50", "O 3.88 1.41 -0.94", "O -4.08 0.73 -0.97", "O -0.84 -1.27 -3.99", "Hf -1.90 -2.66 -2.76", "O 2.49 0.71 -3.48", "O 1.30 0.72 4.18", "O 2.01 -1.65 3.61", "O -1.32 1.36 4.04", "O -2.77 0.69 -3.44"], "highest_saddle": ["Cu 0.00 0.00 0.00", "O 0.89 -1.33 0.76", "O -0.29 1.76 -0.24", "O -1.80 -0.43 0.50", "O -0.57 -1.06 -1.92", "Hf -1.67 0.72 -1.60", "Hf 1.87 0.55 1.52", "O 2.00 -0.39 -1.90", "Hf -1.10 -2.26 1.30", "Hf 1.25 -2.20 -1.34", "O 0.24 1.56 2.40", "O 0.09 1.57 -2.65", "O 2.54 1.93 0.03", "O -0.53 -1.14 3.05", "O -2.78 1.86 -0.14", "Hf -1.11 2.99 1.25", "Hf 1.18 2.95 -1.32", "O 3.39 -0.43 0.56", "O -0.02 -3.49 -0.05", "O -3.26 -0.39 -2.09", "O 2.17 -0.43 3.24", "O -2.45 1.92 2.44", "Hf -3.75 0.61 1.23", "O 0.66 3.93 0.49", "Hf -1.42 0.56 3.73", "O 2.63 -3.11 -0.06", "O -2.66 -3.08 -0.02", "Hf 3.82 0.59 -1.29", "Hf 1.52 0.60 -3.84", "O 2.74 1.94 -2.55", "O -2.60 2.10 -2.71", "O 0.14 -3.46 -2.58", "O 0.13 -3.54 2.50", "O 2.92 1.92 2.59", "O -3.16 -0.43 3.01", "Hf -1.09 -2.08 -3.82"]}, "warnings_in_any_run_including_those_set_aside": {"cutoff_below_recommended": "The cutoff of 420 eV is below the recommended 500 eV.", "lost_moment": "An atom or the cell lost its initial magnetic moment.", "changed_orbitals": "An atom's p, d or f electrons moved to other orbitals or atoms between two SCF runs.", "changed_spin": "The magnetic moment of an atom or the cell changed by 0.2 Bohr magnetons between two SCF runs.", "neb_electronic_states": "The barrier may be based on energies from two different electronic states.", "neb_end_point": "The last end point is at least 1.711 eV higher than another geometry on the same side of the energy maximum, so the barrier from this end point is underestimated."}, "run_times": ["a first look at one charge, with several r²SCAN relaxations side by side, in our DFT code (97 atoms): 908 s on 16 vCPUs (AMD EPYC).", "a stretch of the search, which is many r²SCAN relaxations and elastic bands, in our DFT code, 4 runs (97 atoms): 5,531 to 6,713 s each on 16 vCPUs (AMD EPYC).", "r²SCAN single point, in our DFT code, 2 runs (97 atoms): 42 to 52 s each on 16 vCPUs (AMD EPYC).", "a stretch of the search, which is many r²SCAN relaxations and elastic bands, in our DFT code (289 atoms): 5,874 s on 32 vCPUs (AMD EPYC).", "r²SCAN single point, at the higher cutoff and on the finer mesh, in our DFT code, 2 runs (289 atoms): 465 to 570 s each on 16 vCPUs (AMD EPYC).", "relaxations in r²SCAN and then in HSE06, in our DFT code (97 atoms): 407 s on 16 vCPUs (AMD EPYC).", "elastic bands in r²SCAN and then in HSE06, with their ends' relaxations, in our DFT code (97 atoms): 2,887 s on 16 vCPUs (AMD EPYC).", "HSE06 single point, in our DFT code (97 atoms): 296 s on 16 vCPUs (AMD EPYC)."]}